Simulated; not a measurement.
{"fragment": "N2", "formula": "N2", "face": "NiSi(010)", "about": "Part of a network of reactions for the thermal atomic layer deposition of NiSi on itself. The slab was cut from the crystal at rev-vdW-DF2's lattice (a = 5.156, b = 3.364, c = 5.600 Å), and is 6.7 Å thick, with its lowest 40% of atoms held and Ni and Si outermost. In rev-vdW-DF2 its surface energy is 16% above that of the lowest face that was tried, (111), at chemical potentials midway between those of the film's equilibria with its two neighbouring solids. In rev-vdW-DF2's tests of this slab with Cl, CO and an adatom, a finer k-mesh than the energies' moved an energy of adsorption by up to 0.01 eV (0.9%), a wider cell (where the site was the same) by 0.05 eV (3.9%), and more held layers by 0.03 eV (2.3%), where the percentages are of those energies' mean size. Large adsorbates in the wide cell also shift the top atoms sideways, by up to 0.5 Å, which those tests don't cover. ", "method": "Plane-wave PAW DFT. rev-vdW-DF2 made the structures and vibrations, from starts that learned potentials proposed, and r²SCAN+rVV10, optB88-vdW and RPBE are single points on those structures. optB88-vdW is close kin to rev-vdW-DF2, so their agreement shows little, and RPBE has no dispersion, so it binds large fragments too weakly. A star marks what is adsorbed. Each fragment is alone in its cell on a clean face, where a film that grows is crowded and rough. Energies are electronic, with no zero-point energy unless they say so. The slab is Ni40Si40, with its lowest 32 atoms held, in a cell of 1.16 nm² by 25 Å, with a dipole correction. Its k-mesh is 2×2 shifted for structures and 3×3 shifted for energies, which are extrapolated from a Gaussian smearing of 0.2 eV. Each energy had a search for lower electronic states. rev-vdW-DF2's also tested for a magnet, and the other methods have spin only where it found one. Free molecules and solids were relaxed in rev-vdW-DF2 too, in cells and meshes of their own, and each method has one cutoff for them and the slab. Atoms count as bonded within 1.22 times the sum of their covalent radii plus 0.1 Å, and hollows of different stacking aren't told apart. Wavenumbers are with the slab held still, so by the reduced mass the stretch of a bond to one of its atoms is too low, by up to about half where that atom is much the lighter.", "search": "The learned potential PET-MAD relaxed 40 starts, which were made by docking it at random sites. It then tried 16 changes to the lowest. Another learned potential relaxed 48 more starts. DFT relaxed 4 of the proposed structures.", "known_errors": ["Against 9 binding energies of H, O and small molecules on Ru, Rh and Ir, derived from measurements, the mean absolute error was 0.33 eV (29% of the mean size) in rev-vdW-DF2, 0.49 (43%) in r²SCAN+rVV10, 0.33 (29%) in optB88-vdW and 0.29 (25%) in RPBE. In rev-vdW-DF2, all of them were too strong. RPBE's error is mostly that of NH₃ and two alkanes, which it binds too weakly or not at all. In rev-vdW-DF2, 7 differences between them of over 0.2 eV (0.61 on average) were 25% off, and 100% had the right sign. So rev-vdW-DF2 missed our pass mark (0.2 eV and 25%, with differences under 50% off and 85% right in sign). Trends between faces are barely tested. No measured case had a halogen, a precursor or a large ligand, or was on Mo or a compound.", "A random 75 early fragments were searched again, about three times as hard and from another seed. In rev-vdW-DF2 that found a state over 0.1 eV lower (3% of a mean formation energy) in 6 of them, by at most 0.8 eV. The larger ones among them had had about 50 to 65 starts on PET-MAD, where later ones have 112."], "adsorption_energy_eV": {"reaction": "N2(g) → N2*", "rev-vdW-DF2": -0.34, "r²SCAN+rVV10": -0.4, "optB88-vdW": -0.34, "RPBE": 0.04, "range": "0.44 eV, 157% of their mean size (0.06 eV without RPBE)", "signs": "differ, but only by RPBE's"}, "formation_energy_eV": {"reaction": "2 NH3(g) → N2* + 3 H2(g)", "rev-vdW-DF2": 1.34, "r²SCAN+rVV10": 1.58, "optB88-vdW": 1.2, "RPBE": 1.65, "range": "0.45 eV, 31% of their mean size (0.38 eV without RPBE)", "signs": "agree"}, "desorption": {"about": "Whole, by detailed balance with an ideal gas, assuming that every collision sticks with no barrier, on 15 sites a nm². It may react sooner. The adsorbate's atoms vibrate harmonically on a rigid slab, with imaginary modes and those under 50 cm⁻¹ raised to that, which understates the entropy of what is loosely bound.", "°C": [200, 300, 400], "rev-vdW-DF2_zero_point_change_on_adsorbing_eV": 0.05, "free_energy_of_adsorption_at_10_Pa_eV": {"rev-vdW-DF2": [0.74, 0.95, 1.16], "r²SCAN+rVV10": [0.67, 0.89, 1.1], "optB88-vdW": [0.74, 0.95, 1.16]}, "log10_rate_constant_per_s": {"rev-vdW-DF2": [12.0, 12.5, 12.8], "r²SCAN+rVV10": [11.4, 12.0, 12.3], "optB88-vdW": [12.0, 12.5, 12.8], "range": [0.6, 0.5, 0.5]}, "unbound_at_this_structure_or_too_weakly_bound_for_a_rate_in": ["RPBE"]}, "in_rev-vdW-DF2": {"bonded": "N to 1 Ni", "bonds_to_the_slab_Å": {"N2–Ni(s)": [1.88]}, "own_bonds_Å": {"N1–N2": 1.11}, "bader_charge_e": -0.18, "bader_charges_e": {"N1": 0.05, "N2": -0.23}, "work_function_eV": {"clean": 5.01, "with_it": 5.0}, "d_band_centre_of_the_bonded_atoms_when_clean_eV": -1.77, "largest_move_of_a_slab_atom_Å": 0.27, "wavenumbers_cm-1": "52 71 270 283 318 2192", "poses_and_their_eV_above_it_on_the_structures_mesh": [["N to 1 Ni", 0.0], ["no bond to the slab", 0.26]], "structure_Å": "N1 0.00 0.00 3.05; N2 0.18 -0.21 1.97; Ni(s) 0.63 -0.57 0.17"}, "run_times": ["a search for a fragment's poses with the learned potential PET-MAD (82 atoms): 159 s on 16 vCPUs (Intel Xeon).", "relaxations with a learned potential, and not DFT (82 atoms): 8 s on one shared H100.", "rev-vdW-DF2 relaxation of a slab, 5 runs (80 to 82 atoms): 40 to 188 s each on 16 vCPUs (AMD EPYC, Intel Xeon).", "rev-vdW-DF2 single point on a slab, with a search for lower electronic states, 3 runs (80 to 82 atoms): 38 to 545 s each on 16 vCPUs (AMD EPYC, Intel Xeon).", "r²SCAN+rVV10 single point on a slab, with a search for lower electronic states, 2 runs (80 to 82 atoms): 110 to 477 s each on 16 vCPUs (AMD EPYC, Intel Xeon).", "optB88-vdW single point on a slab, with a search for lower electronic states, 2 runs (80 to 82 atoms): 35 to 38 s each on 16 vCPUs (AMD EPYC).", "RPBE single point on a slab, with a search for lower electronic states, 2 runs (80 to 82 atoms): 28 to 65 s each on 16 vCPUs (AMD EPYC, Intel Xeon).", "rev-vdW-DF2 force constants of an adsorbate by finite differences in the DFT code (82 atoms): 211 s on 16 vCPUs (AMD EPYC)."]}